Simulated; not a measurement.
{"subject": "4H-SiC with Sn on 2.08% of the C sites (1.0×10²¹ cm⁻³)", "series": ["Dopants on 2.08% of the C sites of 4H-SiC (1.0×10²¹ cm⁻³)", "Sn on C in 4H-SiC"], "host": {"name": "4H-SiC", "space_group": "P6_3mc", "conventional_vectors_ang": {"a": [1.539, -2.665, 0.0], "b": [-3.078, 0.0, 0.0], "c": [0.0, 0.0, -10.077]}, "about": "Its lattice was relaxed beforehand in our DFT code, with r²SCAN.", "conduction_edge_at": "M", "valence_edge_at": "Γ"}, "cell": {"about": "One neutral dopant in a periodic cell with the undoped lattice, so the dopants form an ordered array, all of them substitutional, with no pairs, clusters or compensating defects. It doesn't show whether so much can be dissolved, or how much of it would be active in a real sample. In particular, one neutral dopant can't form a negative DX centre by taking another's electron.", "formula": "Si48C47Sn", "nearest_dopants_apart_ang": 10.1, "vectors_ang": [[0.0, 0.0, -10.077], [-9.233, -5.331, 0.0], [-9.233, 5.331, 0.0]]}, "structure": {"method": "r²SCAN in VASP 6.6.1 (our patched build), on a k-mesh of 3×3×3, through Γ, with our own optimiser. PBEsol first relaxed 12 starts with no symmetry in a cell of 72 atoms: the dopant on each of the 2 distinct sites, and on the best one or two, with its neighbours moved out or in, with a bond broken in either of two ways, and shaken. r²SCAN then relaxed the lowest few there, each with the symmetry that it nearly had, and the best once more with no symmetry and a bond stretched. The lowest, and up to three others that might be lower at this concentration, were then relaxed in this cell. A form with less symmetry is taken only if it's lower by about 0.03 eV. In r²SCAN, a dopant whose valence differs from the replaced atom's began with a moment, and unless one is given lost it, or was lower without it. A hybrid's own relaxation, which wasn't run, might trap a carrier that this leaves free.", "site": "C 2b, beside 4 Si (hexagonal)", "point_group": "3m", "keeps_the_site's_symmetry": true, "dopant's_move_ang": 0.01, "bonds_ang": ["Si 2.275", "Si 2.275", "Si 2.275", "Si 2.290"], "the_replaced_atom's_bonds_ang": ["Si 1.883", "Si 1.883", "Si 1.883", "Si 1.895"], "atoms_near_the_dopant_ang": ["Sn 0.000 0.000 0.000", "Si 1.856 1.072 0.764", "Si -1.856 1.071 0.764", "Si 0.000 -2.143 0.764", "Si 0.000 0.000 -2.290", "C -3.185 0.010 0.003", "C 1.584 -2.763 0.003", "C -1.584 -2.763 0.003", "C 1.601 2.753 0.003", "C -1.601 2.753 0.003", "C 3.185 0.010 0.003", "C 1.599 0.923 2.611", "C -1.599 0.923 2.611", "C 0.000 -1.846 2.611", "C 1.595 0.921 -2.619", "C -1.595 0.921 -2.619", "C 0.000 -1.842 -2.619", "Si 3.072 -1.774 0.628", "Si -3.072 -1.774 0.628", "Si 0.000 3.548 0.628", "Si 1.548 -0.894 3.151", "Si -1.548 -0.894 3.151", "Si 0.000 1.787 3.151", "Si -3.089 0.013 -1.899", "Si 1.533 -2.682 -1.899", "Si -1.533 -2.682 -1.899", "Si 1.556 2.668 -1.899", "Si -1.556 2.668 -1.899", "Si 3.089 0.013 -1.899"], "other_forms": [{"energy_over_it_eV": 0.05, "site": "C 2a, beside 4 Si (quasi-cubic)", "point_group": "3m", "keeps_the_site's_symmetry": true, "dopant's_move_ang": 0.04, "bonds_ang": ["Si 2.274", "Si 2.279", "Si 2.279", "Si 2.279"]}], "notes": ["Another site or form lies close, and the other methods might prefer it."]}, "lattice_strain": {"method": "r²SCAN in VASP 6.6.1 (our patched build): the doped cell's stress, less the undoped cell's and corrected for the plane waves' cutoff and the forces left on its atoms, over the host's stiffness. This is the strain that would free the cell, to first order, averaged over the dopant's orientations. It includes the free carriers' own effect. The bands below are at the undoped lattice, and the gap's further change is the undoped host's under this strain, in r²SCAN.", "known_error": "Against measured lattices, for 17 dopants in Si, Ge, diamond, GaAs, GaSb and two oxides, the median error in the strain over the dopants' density was 0.25 Å³, or 9%, with every sign right, which passed our check. In those oxides, Nb's in SrTiO₃ was 1% too large, and Sn's in In₂O₃ 37% too small. It has no layered host.", "mean_linear_strain_percent": 0.803, "by_axis_percent": {"across c": 0.793, "along c": 0.823}, "linear_strain_over_the_dopants'_density_ang3": 7.97, "gap's_further_change_eV": -0.013}, "bands": {"method": "Each method is a self-consistent run in VASP 6.6.1 (our patched build) on the structure above, with a Gaussian smearing of 0.08 eV and no spin–orbit coupling. Our own script unfolds its orbitals by projecting them on the host's Bloch states. A doped cell's band edge is where most of the weight of the host's edge state has gone, so the dopant's own states may lie in the gap beyond it. Where the dopant splits degenerate states, an edge or valley is the mean of those that fold onto one k-point of the cell. Changes are from the same cell with no dopant, and an edge's own shift is against the mean potential at the cores of the host's atoms beyond the dopant's neighbours. A share on an atom is that of the weight within all the atoms' spheres. Carriers count as free where over half of their orbital (or 35%, if that gives a whole number of them) lies on the host's few states nearest the edge, or nearly all on its nearest dozen, and the edge itself holds some. Two filled orbitals that share one such state evenly count as one. The plane waves reach 430 eV, with the PAW files C_GW, Si_GW and Sn_d. The array folds host states near the conduction edge onto each other, and the dopant's self-consistent potential mixes them. The scattering potential is the root-mean-square matrix element between those that first become nearly level, about 0.00 eV from the edge and 1.18 Å⁻¹ apart, times the cell's volume. Where a second band is nearly level at the same wavevector, the mean includes the element with it too, which may be zero by symmetry. In the Born approximation the rate of scattering between them goes as its square. It isn't a mobility, and says nothing of scattering between other states. It's left out where the dopant mixes them strongly with further levels. Levels are from the doped cell's valence edge, and their ranges are over the k-points that were run. The dopant's own are the states with over a quarter of their weight on it, within the energies that were looked at. For these levels, an edge that isn't well defined is taken as the undoped cell's, aligned by the potential at the cores, or, in a cell with no free carriers or partly filled band, as its lowest empty level, if that is higher.", "known_error": "For 11 isovalent dopants in tetrahedral hosts and In₂O₃, HSE06's change of gap, with the lattice free, always had the measured sign, and a median error of 0.02 eV, or 18% (15 to 34% in the meta-GGAs). It missed our check on the differences between one host's dopants. In our tests on F in ZnO and Al in Si, a cutoff of 620 eV with finer grids moved the meta-GGAs' change of gap, Fermi level and mass by at most 1%. For Al in 54 atoms of Si, a finer k-mesh moved HSE06's by 3%, 1% and under 1%. The array's shape matters. For 147 dopants in two shapes of cell, scaled to one concentration, r²SCAN's change of gap differed by a median of 0.012 eV (28% of it), and for one in ten by over 0.04 eV, or more than its own size.", "HSE06, a screened hybrid": {"k_mesh": "2×2×2, shifted off Γ", "spin": "It was run without spin.", "outcome": "It gives no free carriers.", "undoped_gap_eV": 3.136, "conduction_edge": {"shift_eV": -0.042, "weight_kept_percent": 96, "on_the_dopant_percent": 3.0, "split_between": [{"shift_eV": -0.241, "weight_percent": 27}, {"shift_eV": 0.035, "weight_percent": 69}]}, "valence_edge": {"note": "It isn't well defined, since the dopant spreads its weight over levels that lie well apart.", "split_between": [{"shift_eV": -0.238, "weight_percent": 69}, {"shift_eV": 0.815, "weight_percent": 26}]}, "gap_between_the_cell's_filled_and_empty_bands_at_the_k_points_run_eV": 2.08, "conduction_band_at_the_level_that_one_electron_for_each_dopant_would_reach": {"slope_over_the_undoped_band's": 0.96, "at_each_pair_of_k_points": [0.95, 0.97], "with_only_the_seven_nearest_put_down_to_the_array": 0.96, "with_the_array's_own_slowing": 0.96, "weight_kept_percent": 93, "on_the_dopant_percent": 3.8, "mostly_in_its_shell": "p", "on_the_replaced_atom_when_undoped_percent": 0.4}, "scattering_potential_for_electrons_eV_ang3": 55.0, "impurity_bands_in_the_gap": [{"mean_eV": 0.66, "range_eV": [0.52, 0.81], "filled_percent": 100, "on_the_dopant_percent": 33, "on_its_neighbours_percent": 20, "can_hold_electrons": 6}], "dopant's_own_levels": [{"shell": "p", "lies": "in the gap", "mean_eV": 0.66, "range_eV": [0.52, 0.81], "filled_percent": 100, "on_the_dopant_percent": 33}], "energies_looked_at_eV": [-1.4, 6.6]}, "r²SCAN, a meta-GGA": {"k_mesh": "5×5×5, through Γ", "spin": "It was run without spin.", "outcome": "It gives no free carriers.", "undoped_gap_eV": 2.605, "conduction_edge": {"shift_eV": -0.038, "weight_kept_percent": 95, "on_the_dopant_percent": 3.1, "split_between": [{"shift_eV": -0.239, "weight_percent": 27}, {"shift_eV": 0.041, "weight_percent": 68}]}, "valence_edge": {"note": "It isn't well defined, since the dopant spreads its weight over levels that lie well apart.", "split_between": [{"shift_eV": -0.23, "weight_percent": 68}, {"shift_eV": 0.776, "weight_percent": 26}]}, "gap_between_the_cell's_filled_and_empty_bands_at_the_k_points_run_eV": 1.59, "conduction_band_at_the_level_that_one_electron_for_each_dopant_would_reach": {"slope_over_the_undoped_band's": 0.96, "at_each_pair_of_k_points": [0.95, 0.97], "with_only_the_seven_nearest_put_down_to_the_array": 0.96, "with_the_array's_own_slowing": 0.96, "weight_kept_percent": 93, "on_the_dopant_percent": 3.9, "mostly_in_its_shell": "p", "on_the_replaced_atom_when_undoped_percent": 0.4}, "scattering_potential_for_electrons_eV_ang3": 56.0, "impurity_bands_in_the_gap": [{"mean_eV": 0.62, "range_eV": [0.46, 0.78], "filled_percent": 100, "on_the_dopant_percent": 32, "on_its_neighbours_percent": 19, "can_hold_electrons": 6}], "dopant's_own_levels": [{"shell": "p", "lies": "in the gap", "mean_eV": 0.62, "range_eV": [0.46, 0.78], "filled_percent": 100, "on_the_dopant_percent": 32}], "energies_looked_at_eV": [-1.4, 6.1]}, "TASK, a meta-GGA made for band gaps": {"k_mesh": "5×5×5, through Γ", "spin": "It was run without spin.", "outcome": "It gives no free carriers.", "undoped_gap_eV": 2.954, "conduction_edge": {"shift_eV": -0.046, "weight_kept_percent": 95, "on_the_dopant_percent": 3.2, "split_between": [{"shift_eV": -0.286, "weight_percent": 27}, {"shift_eV": 0.05, "weight_percent": 68}]}, "valence_edge": {"note": "It isn't well defined, since the dopant spreads its weight over levels that lie well apart.", "split_between": [{"shift_eV": -0.235, "weight_percent": 69}, {"shift_eV": 0.861, "weight_percent": 26}]}, "gap_between_the_cell's_filled_and_empty_bands_at_the_k_points_run_eV": 1.806, "conduction_band_at_the_level_that_one_electron_for_each_dopant_would_reach": {"slope_over_the_undoped_band's": 0.97, "at_each_pair_of_k_points": [0.95, 0.98], "with_only_the_seven_nearest_put_down_to_the_array": 0.96, "with_the_array's_own_slowing": 1.0, "weight_kept_percent": 92, "on_the_dopant_percent": 3.8, "mostly_in_its_shell": "p", "on_the_replaced_atom_when_undoped_percent": 0.4}, "scattering_potential_for_electrons_eV_ang3": 68.0, "impurity_bands_in_the_gap": [{"mean_eV": 0.7, "range_eV": [0.52, 0.86], "filled_percent": 100, "on_the_dopant_percent": 33, "on_its_neighbours_percent": 19, "can_hold_electrons": 6}], "dopant's_own_levels": [{"shell": "p", "lies": "in the gap", "mean_eV": 0.7, "range_eV": [0.52, 0.86], "filled_percent": 100, "on_the_dopant_percent": 33}], "energies_looked_at_eV": [-1.4, 6.4]}, "LAK, a meta-GGA made for gaps and bonding": {"k_mesh": "5×5×5, through Γ", "spin": "It was run without spin.", "outcome": "It gives no free carriers.", "undoped_gap_eV": 3.008, "conduction_edge": {"shift_eV": -0.06, "weight_kept_percent": 95, "on_the_dopant_percent": 3.1, "split_between": [{"shift_eV": -0.319, "weight_percent": 26}, {"shift_eV": 0.039, "weight_percent": 65}]}, "valence_edge": {"note": "It isn't well defined, since the dopant spreads its weight over levels that lie well apart.", "split_between": [{"shift_eV": -0.225, "weight_percent": 69}, {"shift_eV": 0.845, "weight_percent": 25}]}, "gap_between_the_cell's_filled_and_empty_bands_at_the_k_points_run_eV": 1.844, "conduction_band_at_the_level_that_one_electron_for_each_dopant_would_reach": {"slope_over_the_undoped_band's": 0.98, "at_each_pair_of_k_points": [0.99, 0.97], "with_only_the_seven_nearest_put_down_to_the_array": 0.97, "with_the_array's_own_slowing": 1.02, "weight_kept_percent": 92, "on_the_dopant_percent": 3.9, "mostly_in_its_shell": "p", "on_the_replaced_atom_when_undoped_percent": 0.4}, "scattering_potential_for_electrons_eV_ang3": 70.0, "impurity_bands_in_the_gap": [{"mean_eV": 0.69, "range_eV": [0.54, 0.84], "filled_percent": 100, "on_the_dopant_percent": 34, "on_its_neighbours_percent": 20, "can_hold_electrons": 6}], "dopant's_own_levels": [{"shell": "p", "lies": "in the gap", "mean_eV": 0.69, "range_eV": [0.54, 0.84], "filled_percent": 100, "on_the_dopant_percent": 34}], "energies_looked_at_eV": [-1.4, 6.4]}, "agreement": "The methods agree on the number of free carriers."}, "run_times": ["PBEsol relaxation of a doped cell in VASP, 12 runs (72 atoms): 188 to 461 s each on 8 vCPUs (AMD EPYC, Intel Xeon).", "r²SCAN relaxation of a doped cell in VASP, 4 runs (72 to 96 atoms): 614 to 1,467 s each on 16 vCPUs (AMD EPYC).", "r²SCAN relaxation of a doped cell in VASP (72 atoms): 1,293 s on 32 vCPUs (AMD EPYC).", "r²SCAN stress of the doped cell in VASP (96 atoms): 1,475 s on 32 vCPUs (AMD EPYC).", "r²SCAN stress of the undoped cell in VASP (96 atoms): 1,044 s on 32 vCPUs (AMD EPYC).", "r²SCAN bands of the doped cell in VASP (96 atoms): 918 s on 32 vCPUs (AMD EPYC).", "r²SCAN bands of the undoped cell in VASP (96 atoms): 635 s on 32 vCPUs (AMD EPYC).", "TASK bands of the doped cell in VASP (96 atoms): 690 s on 32 vCPUs (AMD EPYC).", "TASK bands of the undoped cell in VASP (96 atoms): 754 s on 32 vCPUs (AMD EPYC).", "LAK bands of the doped cell in VASP (96 atoms): 574 s on 32 vCPUs (AMD EPYC).", "LAK bands of the undoped cell in VASP (96 atoms): 668 s on 32 vCPUs (AMD EPYC).", "HSE06 bands of the doped cell in VASP (96 atoms): 2,154 s on 32 vCPUs (AMD EPYC).", "HSE06 bands of the undoped cell in VASP (96 atoms): 3,834 s on 32 vCPUs (AMD EPYC)."]}